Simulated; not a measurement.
{"formula": "K2Hf(BO3)2", "space_group": "R-3m", "property": "effective masses", "method": {"name": "r²SCAN without spin–orbit coupling or phonons, as the bare bands' conductivity masses, averaged over each edge's carriers at 300 K", "program": "The DFT code and BoltzTraP2 26.3.1", "known_error": "In our tests against HSE06 with spin–orbit coupling, r²SCAN's mean masses were 8% off for the electrons of 12 semiconductors and 13% off for the holes of nine, which were mostly too light."}, "notes": ["A carrier's mass is the harmonic mean over directions.", "The distance to the next band is the least at one k-point, among the states within 0.1 eV of the edge.", "The remaining notes are on the crystal's structure and ground state.", "The gap in r²SCAN is typically 20 to 30% too narrow, by our tests."], "values": {"electron_mass_mₑ": 0.92, "electron_masses_by_direction_mₑ": {"in the ab plane": 0.83, "along c": 1.2}, "electron_density_of_states_mass_mₑ": 0.9, "effective_density_of_conduction_states_at_300_K_per_cm3": 2.1e+19, "conduction_bottom_at": "Γ", "distance_to_the_next_conduction_band_eV": 0.72, "hole_mass_mₑ": 1.8, "hole_masses_by_direction_mₑ": {"in the ab plane": 1.2, "along c": 33}, "hole_density_of_states_mass_mₑ": 2.9, "effective_density_of_valence_states_at_300_K_per_cm3": 1.2e+20, "valence_top_at": "Γ", "distance_to_the_next_valence_band_eV": 0.28}, "structure": {"cell": {"a": 5.273, "c": 17.444}, "sites": [["K", "6c", 0, 0, 0.2098], ["Hf", "3a", 0, 0, 0], ["B", "6c", 0, 0, 0.4034], ["O", "18h", 0.1507, 0.8493, 0.596]], "relaxed_in": "r²SCAN", "starting_structure": "a calculated one, made by putting other elements into a structure from the Materials Project or the Crystallography Open Database and relaxing it with the learned potential PET-OMat"}, "ground_state": {"method": "r²SCAN", "program": "dft", "energy_above_hull_meV_per_atom": 0, "magnetic_order": "none"}, "run_times": {"this_property": ["r²SCAN single point with band energies, 3 runs (11 atoms, 108 k-points): from 9 s (bands at 49 k-points) to 10 s (bands at 103 k-points) on 4 vCPUs (AMD EPYC), summing to 29 s.", "r²SCAN single point with band energies, 2 runs (11 atoms, 108 k-points, bands at 320 k-points): 6 to 10 s each on 16 vCPUs.", "BoltzTraP2, band interpolation and Boltzmann transport (11 atoms, 3 bands, 234 irreducible k-points): 4 s on 4 vCPUs (Intel Xeon).", "Together these used 6.5 vCPU-minutes."]}}